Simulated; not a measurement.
{"material": "amorphous Ta₅₄Zr₂₅Al₂₁ oxide", "family": "amorphous high-κ oxides", "design": {"base": "Ta", "second": "Al", "second_percent": 21, "third": "Zr", "third_percent": 25, "fourth": null, "fourth_percent": 0, "nitrogen": 0}, "nominal_atomic_percent": {"Al": 6.64, "O": 68.4, "Ta": 17.06, "Zr": 7.9}, "method": "One cell of this glass, which learned potentials quenched from the melt and DFT then relaxed. One cell's values scatter about the glass's. Springs kept the hot anions from pairing. So fast a quench leaves more disorder than a real glass has, and the composition may really crystallise or unmix. VASP then calculated the cells in r²SCAN+rVV10 at one k-point, without spin. A cell counts as relaxed if no force is over 0.15 eV/Å. A learned potential proposes how the ions follow a strain or a field, and directions in which it slides are pinned. That can leave one cell's modulus a fifth too high. The moduli are Voigt's averages, an upper bound. Neighbours are counted within 1.32 times the cation's usual distance to its three nearest anions, and their means are over the cations. The mean bond length averages each kind of bond's median. The formation energy is from the elements' crystals and molecules, whose runs had their own cutoff and k-meshes, with no correction. The electrons' responses are plain r²SCAN's. The spectrum is of independent electrons on a finer mesh, with the empty bands raised by HSE06's shift. Tauc's line is fitted where α is 30,000 to 200,000 per cm, and no gap is given where it ends well below the cells' lowest transitions. The index is at 633 nm, from ε∞ in a finite field, with that spectrum's dispersion.", "check_against_measurements": {"summary": "Against measurements on dense films and bulk glasses of oxides and oxynitrides, this method's mean error, and its root-mean-square error in a change, were: density 1% low and 5% (45 cases); Young's modulus 18% low and 21% (29 cases); index 1% high and 3% (34 cases); dielectric constant κ 3% low and 37% (76 cases); Tauc gap 13% low and 23% (31 cases, and 1 with no value). Over amorphous materials of all sorts, they were 1% high and 2% for 50 bond lengths, and 1% high and 13% for 53 coordination numbers. No formation energy or thermal conductivity was compared.", "properties": {"density": {"bar": "met", "least_change_taken_as_resolved": "12%"}, "Young's modulus": {"bar": "missed, with an error in a change of 21% (23% among films), against a bar of 11% and 64% for predicting no change", "least_change_taken_as_resolved": "26%"}, "refractive index": {"bar": "missed, with an error in a change of 4.1% among films, against a bar of 3.5% and 19% for predicting no change", "least_change_taken_as_resolved": "7%"}, "dielectric constant κ": {"bar": "missed, with an error in a change of 37% (45% among films), against a bar of 15% and 90% for predicting no change", "least_change_taken_as_resolved": "57%"}, "Tauc gap": {"bar": "missed, with an error in a change of 23%, against a bar of 9% and 39% for predicting no change", "least_change_taken_as_resolved": "26%"}, "mean bond length": {"bar": "missed, with an error in a change of 2.7% among films, against a bar of 2% and 22% for predicting no change", "least_change_taken_as_resolved": "4%"}, "mean coordination number": {"bar": "missed, with an error in a change of 13% (15% among films), against a bar of 10% and 69% for predicting no change", "least_change_taken_as_resolved": "17%"}}}, "atoms_in_the_cell": {"Al": 6, "O": 70, "Ta": 18, "Zr": 8}, "density_g_per_cm3": 6.683, "youngs_modulus_gpa": 118.416, "mean_coordination": 5.688, "mean_bond_length_angstrom": 1.998, "formation_energy_ev_per_atom": -3.203, "bulk_modulus_gpa": 79.65, "shear_modulus_gpa": 47.283, "failures": [], "structure_from_the_learned_potential": {"cubic_cell_side_angstrom": 11.058, "positions_angstrom": {"Al": [[1.923, 6.69, 1.316], [3.889, 6.591, 10.041], [5.336, 10.148, 10.057], [5.844, 4.748, 9.456], [10.797, 10.36, 3.248], [6.333, 6.826, 0.855]], "O": [[6.609, 9.123, 9.497], [7.66, 3.395, 3.486], [8.355, 1.879, 10.169], [0.721, 6.806, 10.968], [4.788, 0.89, 5.315], [2.495, 2.626, 9.024], [3.492, 2.6, 3.155], [9.241, 8.288, 6.778], [10.297, 9.195, 0.194], [0.603, 9.678, 4.696], [1.587, 9.659, 9.285], [5.822, 2.364, 1.844], [6.923, 7.668, 7.166], [4.312, 9.049, 4.153], [1.563, 5.676, 2.707], [9.558, 3.075, 5.155], [5.038, 3.561, 10.489], [1.122, 4.373, 7.573], [7.348, 1.311, 7.771], [4.447, 9.403, 0.306], [6.2, 3.482, 5.933], [2.049, 0.818, 4.343], [0.221, 7.166, 7.879], [2.392, 10.954, 6.572], [4.661, 2.281, 7.873], [8.916, 5.559, 0.48], [7.337, 1.03, 5.126], [6.425, 5.273, 1.677], [2.457, 0.52, 0.17], [9.281, 9.52, 2.929], [10.682, 4.477, 10.054], [7.096, 8.536, 4.442], [8.722, 6.084, 3.677], [0.756, 10.937, 1.913], [9.532, 3.13, 8.348], [1.029, 2.335, 6.024], [10.176, 1.361, 6.939], [6.573, 6.053, 5.259], [1.014, 2.476, 2.676], [3.355, 3.847, 5.928], [5.654, 6.351, 10.31], [11.044, 10.112, 7.086], [2.438, 8.287, 1.919], [7.548, 4.621, 9.268], [8.66, 1.118, 2.349], [8.193, 3.296, 0.917], [4.574, 4.843, 3.575], [2.083, 8.397, 6.68], [10.696, 0.81, 9.77], [4.135, 6.58, 5.81], [10.301, 0.658, 4.355], [3.773, 8.005, 9.005], [5.77, 0.696, 10.639], [3.418, 6.124, 0.611], [3.147, 2.66, 0.788], [4.874, 4.86, 7.974], [6.708, 10.471, 1.956], [5.612, 7.892, 2.114], [0.569, 4.606, 4.93], [10.129, 4.365, 2.539], [4.499, 9.584, 6.572], [9.027, 7.411, 9.601], [2.779, 5.476, 9.14], [10.631, 7.127, 4.979], [8.811, 10.271, 8.573], [10.586, 7.198, 2.148], [3.62, 10.903, 2.744], [7.896, 7.779, 1.13], [9.452, 5.207, 6.647], [4.07, 10.821, 8.994]], "Ta": [[8.211, 4.722, 2.319], [2.337, 1.309, 2.044], [0.211, 8.342, 6.368], [3.547, 10.683, 4.975], [7.54, 9.001, 2.656], [8.07, 8.532, 8.475], [10.918, 5.748, 3.526], [8.625, 1.796, 4.097], [10.502, 3.567, 6.689], [5.002, 4.979, 5.334], [9.882, 7.39, 0.427], [3.159, 3.918, 7.874], [3.0, 9.421, 8.081], [0.549, 0.389, 5.868], [4.067, 9.107, 2.077], [9.188, 1.062, 8.59], [8.913, 3.878, 10.238], [6.006, 1.8, 6.593]], "Zr": [[5.483, 8.035, 5.679], [8.508, 6.675, 5.695], [1.924, 3.139, 4.376], [0.668, 10.587, 10.803], [4.579, 3.826, 1.713], [3.95, 1.736, 10.104], [0.759, 5.775, 9.095], [7.209, 1.368, 0.941]]}}, "structure_relaxed_by_dft": {"cubic_cell_side_angstrom": 10.94, "positions_angstrom": {"Al": [[1.73, 6.512, 1.481], [3.712, 6.523, 10.104], [5.3, 9.869, 9.945], [5.74, 4.863, 9.138], [10.675, 10.235, 3.211], [6.32, 6.773, 0.824]], "O": [[6.605, 8.844, 9.452], [7.318, 3.185, 3.298], [8.2, 1.874, 10.015], [0.831, 6.774, 10.788], [4.779, 0.886, 5.11], [2.529, 2.253, 8.938], [3.546, 2.524, 3.13], [9.197, 8.241, 6.757], [10.202, 9.103, 0.269], [0.659, 9.549, 4.577], [1.487, 9.595, 9.153], [5.461, 2.495, 1.108], [6.919, 7.535, 7.146], [4.322, 8.896, 4.136], [1.56, 5.307, 2.85], [9.299, 3.042, 5.143], [4.602, 3.655, 9.76], [1.122, 4.123, 7.662], [7.428, 1.207, 7.542], [4.419, 9.083, 0.297], [6.183, 3.393, 5.738], [2.058, 0.679, 4.226], [0.404, 7.04, 7.601], [2.423, 0.036, 6.546], [4.717, 2.173, 7.675], [8.709, 5.557, 0.587], [7.311, 0.849, 4.935], [6.192, 5.229, 1.707], [2.529, 0.477, 0.277], [9.222, 9.338, 2.865], [10.533, 4.518, 10.062], [7.116, 8.449, 4.489], [8.559, 6.057, 3.565], [0.733, 10.874, 1.915], [9.384, 3.157, 8.272], [1.01, 2.466, 5.639], [10.314, 1.492, 6.961], [6.451, 5.985, 5.177], [1.028, 2.541, 2.812], [3.264, 3.781, 6.035], [5.487, 6.288, 10.237], [10.907, 10.09, 6.927], [2.42, 8.074, 2.026], [7.438, 4.73, 9.185], [8.654, 1.093, 2.195], [8.049, 3.281, 0.866], [4.137, 4.766, 3.743], [2.147, 8.466, 6.464], [10.604, 0.906, 9.765], [4.041, 6.608, 5.815], [10.193, 0.644, 4.303], [3.604, 7.88, 8.969], [5.834, 0.504, 10.484], [3.294, 5.864, 0.788], [2.909, 2.787, 0.794], [4.938, 4.886, 7.584], [6.577, 10.415, 2.058], [5.645, 7.786, 2.16], [0.479, 4.738, 5.055], [9.87, 4.173, 2.675], [4.537, 9.552, 6.575], [9.193, 7.22, 9.469], [2.778, 5.369, 9.09], [10.375, 7.153, 4.838], [8.8, 10.136, 8.633], [10.815, 6.94, 2.063], [3.622, 10.741, 2.686], [7.858, 7.777, 1.065], [9.316, 5.213, 6.608], [4.043, 10.66, 8.972]], "Ta": [[7.979, 4.622, 2.3], [2.279, 1.347, 2.124], [0.247, 8.353, 6.203], [3.53, 10.537, 4.931], [7.436, 8.916, 2.672], [8.123, 8.4, 8.434], [10.649, 5.646, 3.553], [8.544, 1.755, 3.965], [10.432, 3.57, 6.573], [4.891, 4.945, 5.505], [9.827, 7.298, 0.39], [3.225, 3.694, 8.019], [2.95, 9.352, 8.017], [0.657, 0.523, 5.736], [4.03, 8.952, 2.107], [9.15, 1.082, 8.49], [8.786, 3.867, 10.089], [6.013, 1.708, 6.405]], "Zr": [[5.444, 7.975, 5.687], [8.377, 6.667, 5.65], [2.099, 3.608, 4.218], [0.693, 10.531, 10.727], [4.277, 3.996, 1.758], [4.017, 1.67, 10.215], [0.762, 5.71, 8.947], [7.093, 1.373, 0.902]]}}, "run_times": ["melt and quench on the learned potential PET-MAD-S 1.6 (with VASP's single points, to correct its pressure), 6 runs (101 to 102 atoms): 6,831 to 8,624 s each on 4 vCPUs (AMD EPYC).", "r²SCAN+rVV10 relaxation in VASP, 6 runs (101 to 102 atoms): 397 to 1,309 s each on 16 vCPUs (AMD EPYC).", "r²SCAN response to a field in VASP, 4 runs (101 to 102 atoms): 1,079 to 2,416 s each on 16 vCPUs (AMD EPYC, Intel Xeon).", "r²SCAN+rVV10 force constants in VASP, 4 runs (101 to 102 atoms): 543 to 747 s each on 16 vCPUs (AMD EPYC, Intel Xeon).", "r²SCAN+rVV10 elastic constants in VASP, 6 runs (101 to 102 atoms): 954 to 1,120 s each on 16 vCPUs (AMD EPYC, Intel Xeon).", "HSE06 levels in VASP, 4 runs (101 to 102 atoms): 159 to 285 s each on 16 vCPUs (AMD EPYC, Intel Xeon).", "r²SCAN optical spectrum in VASP, 4 runs (101 to 102 atoms): 547 to 1,355 s each on 16 vCPUs (AMD EPYC, Intel Xeon)."]}